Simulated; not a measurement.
{"formula": "LaB4", "space_group": "P4/mbm", "property": "relaxed structure and ground state", "method": {"name": "r²SCAN+D3", "program": "dft", "in_general": "The crystal is relaxed with density functional theory in a plane-wave PAW code, using r²SCAN+D3, with spin. That is r²SCAN, a meta-GGA functional, with the D3(BJ) correction for dispersion forces. DFT starts from a learned potential's guess (PET-MAD or PET-OMat) where that lies near the starting structure, and from the starting structure too where the guess goes far. A few collinear magnetic orders are tried wherever a moment survives, and the relaxation keeps the starting symmetry unless such an order lowers it. All this is at 0 K, for perfectly ordered crystals, without zero-point energy, spin–orbit coupling or a Hubbard U. D3 adds an attraction between pairs of atoms, whose strength goes by their elements and their numbers of neighbours. It is used with Becke–Johnson damping and without its three-body term. D4 has one, but its pair terms differ too, since they depend on charges and have other fitted numbers. In the binding between layers, chains or molecules, that difference outweighed the triples in about half of 38 crystals that we compared. For some elements the pairs' strength can change abruptly with the number of neighbours, which put steps of up to 75 meV per atom in the energies of their measured crystals as we scaled the cells. Such steps turned up with Cr, Mn, Fe, Co, Ni, Ge, Mo, Tc, Ru, Pd, In, Sn, W, Re, Tl and Pb, though seldom with some of them."}, "values": {"volume_Å3_per_atom": 11.1, "density_g_per_cm3": 5.45, "formation_energy_eV_per_atom": -0.639, "band_gap_eV": 0.0, "magnetic_order": "none"}, "structure": {"cell": {"a": 7.294, "c": 4.173}, "sites": [["La", "4g", 0.1833, 0.6833, 0], ["B", "4e", 0, 0, 0.2063], ["B", "4h", 0.4112, 0.9112, 0.5], ["B", "8j", 0.0389, 0.1731, 0.5]], "relaxed_in": "r²SCAN+D3", "starting_structure": "a measured one from the Crystallography Open Database", "before_relaxation": {"space_group": "P4/mbm", "cell": {"a": 7.324, "c": 4.181}, "sites": [["La", "4g", 0.1834, 0.6834, 0], ["B", "4e", 0, 0, 0.2088], ["B", "4h", 0.4116, 0.9116, 0.5], ["B", "8j", 0.0394, 0.1743, 0.5]]}}, "measured": ["Measured at an unlisted temperature: a = 7.324 Å and c = 4.181 Å (Kato et al., Acta Crystallographica B, 1974; COD 2105437). The relaxed volume is 1.0% smaller. In the measured cell, the relaxed fractional coordinates put every atom within 0.01 Å of its measured place."], "notes_on_the_results": {"notes": ["Relaxed LaB₄: space group P4/mbm, 20 atoms in the primitive cell, 11.10 Å³ per atom, 5.45 g/cm³", "Neighbours: La has 18 B at 2.80 to 3.14 Å and 5 La (4 at 3.77 and 1 at 3.78 Å). B1 has 5 B (1 at 1.72 and 4 at 1.78 Å) and 4 La at 2.80 Å. B2 has 3 B (2 at 1.77 and 1 at 1.83 Å) and 6 La (4 at 2.96 and 2 at 3.14 Å). B3 has 5 B (1 at 1.77, 2 at 1.78 and 2 at 1.83 Å) and 4 La (2 at 2.84 and 2 at 2.91 Å).", "Formation energy: −0.639 eV per atom, from double hcp La (space group P6_3/mmc) and α-rhombohedral B (space group R-3m).", "Magnetism: no moments survive from a start with parallel spins.", "Band gap (r²SCAN+D3): none, as the valence and conduction bands overlap, by at least 0.66 eV. The density of states at the Fermi level, averaged over about 0.1 eV, is 0.11 per eV per atom."]}, "run_times": {"this_calculation": ["r²SCAN+D3 single point, 3 runs (20 atoms): from 6 s (160 k-points, light settings) to 19 s (54 k-points, spin-polarised) on 4 vCPUs, summing to 34 s.", "r²SCAN+D3 single point (20 atoms, 384 k-points): 8 s on 16 vCPUs (AMD EPYC).", "r²SCAN+D3 relaxation (20 atoms, 160 k-points, 5 steps): 6 s on 16 vCPUs (AMD EPYC).", "r²SCAN+D3 single point with band energies, 2 runs (20 atoms, 192 k-points): 11 s (bands at 128 k-points) and 11 s (bands at 323 k-points) on 16 vCPUs.", "r²SCAN+D3 single point with band energies, 2 runs (20 atoms, 192 k-points): 13 s (bands at 17 k-points) and 13 s (bands at 15 k-points) on 4 vCPUs (AMD EPYC).", "s-dftd3, D3 dispersion energies at several volumes (20 atoms): 1 s on 4 vCPUs (AMD EPYC).", "Together these used 14 vCPU-minutes."]}}